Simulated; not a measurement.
{"formula": "LaAuSb2", "space_group": "P4/nmm", "property": "surface energy and work function", "of": {"face": "(1 0 0)", "termination": "LaAuSb2, with LaAuSb2 at 2.22 Å beneath it as cut"}, "method": {"name": "r²SCAN+rVV10 on a slab", "program": "our DFT code", "known_error": "In our r²SCAN tests, work functions were 0.2 eV too low on average and up to 0.7 (37 faces of 16 crystals), and five elements' mean surface energies within 21% of measurement; compounds' are untested."}, "notes": ["The surface stress is rough: in our test on one face of a metal, it went from 0.8 to 1.9 N/m with the mesh and the thickness.", "The slab is bare and stoichiometric. A learned potential (PET-OMat) chose its cut and starting positions, from which r²SCAN+rVV10 relaxed it. A reconstruction may have been missed, and no other thickness was tried.", "The values leave out spin–orbit coupling.", "The remaining notes are on the crystal's structure and ground state.", "Only estimates put some other structures of this formula higher, so one may still be lower. They rest partly on a stored DFT result in VASP's r²SCAN+rVV10, shifted by a fit to the scale of our DFT code's r²SCAN+rVV10, and partly on a structure that a learned potential relaxed, and DFT didn't."], "values": {"surface_energy_J_per_m2": 0.99, "work_function_eV": 3.84, "tensile_surface_stress_averaged_over_directions_N_per_m": 0.2, "outer_atoms_move_out_from_slab_middle_A": {"La": -0.2, "Au": -0.31, "Sb": {"least": -0.1, "greatest": 0.47}}}, "structure": {"origin_choice": 2, "cell": {"a": 4.436, "c": 10.594}, "sites": [["La", "2c", 0.25, 0.25, 0.2545], ["Au", "2a", 0.75, 0.25, 0], ["Sb", "2b", 0.75, 0.25, 0.5], ["Sb", "2c", 0.25, 0.25, 0.8319]], "relaxed_in": "r²SCAN+rVV10", "starting_structure": "a measured one from the Crystallography Open Database", "slab": {"atoms": 24, "thickness_A": 13.3, "surface_cell": {"a": 4.44, "b": 10.59, "gamma": 90.0}}}, "ground_state": {"method": "r²SCAN+rVV10", "program": "our DFT code", "energy_above_hull_meV_per_atom": 30, "magnetic_order": "none"}, "notes_on_the_results": {"notes": ["The cut breaks 12.8 La–Sb (3.27 to 3.42 Å), 4.3 Au–Au (3.14 Å), 4.3 Au–Sb (2.84 Å), 4.3 La–Au (3.49 Å) and 4.3 Sb–Sb (3.14 Å) bonds per nm², for the two new faces together."]}, "run_times": {"this_property": ["The learned potential PET-OMat, first guess at the structure, which DFT may not use (8 atoms): 11 s on 4 vCPUs (Intel Xeon).", "The learned potential PET-OMat, screening and relaxations of candidate slabs, 4 runs (at most 112 atoms): from 35 s (1 face) to 3.9 min (12 faces) on 16 vCPUs, summing to 6.3 min.", "Our DFT code, r²SCAN+rVV10 relaxation in a fixed cell, 4 runs (cell with vacuum): from 76 s (24 atoms, 36 k-points, 7 steps) to 2.5 min (32 atoms, 36 k-points, 7 steps) on 16 vCPUs (Intel Xeon), summing to 7.2 min.", "Our DFT code, r²SCAN+rVV10 single point, 7 runs: from 25 s (16 atoms, 567 k-points) to 2.1 min (32 atoms, 91 k-points, cell with vacuum) on 16 vCPUs, summing to 7.5 min.", "Our DFT code, r²SCAN+rVV10 single point (8 atoms, 1,040 k-points): 31 s on 16 vCPUs (AMD EPYC).", "Together these used 5.8 vCPU-hours.", "These runs were for 4 cuts of its faces together."]}}